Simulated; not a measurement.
{"material": "ZrIr₂ on α-Ga₂O₃(0001)", "family": "contacts to zinc oxide and gallium oxide", "design": {"semiconductor": "alpha-Ga2O3", "face": "(0001)", "contact": "ZrIr2"}, "name": "ZrIr₂ on α-Ga₂O₃(0001)", "semiconductor": "alpha-Ga2O3", "semiconductor_face": "(0001)", "contact": "ZrIr2", "contact_structure": "relaxed from COD 1522490", "contact_space_group": "Fd-3m", "spin": "none, so any magnetic order is left out", "terminating_element": null, "segregated_element": null, "method": "Periodic cells of alternating semiconductor and contact, each with two interfaces and its own orientation of the contact, which takes the strain. The learned potential PET-MAD chose each cell's endings and arrangement. Our DFT code then relaxed all but the semiconductor's middle in r²SCAN (PAW, 480 eV). A barrier joins r²SCAN's Fermi level to the bulk's HSE06 band edges through the electrostatic potential in that middle, with spin–orbit coupling in the valence edge. It and the interface energy are means of the cell's two interfaces. The interface energy is against the bulk semiconductor and the strained contact, whose strain energy is the learned potential's, at the chemical potentials given, which are in the middle of any range that is left free, and against the pure element for any added atoms. That with no reservoir has each cell at the potentials that favour it least, of those that the two crystals allow. A relaxation has settled once its forces are under 0.12 eV/Å and the next step promises under 0.03 eV, or once they are under 0.35 eV/Å and two steps have gained under 0.03 eV.", "check_against_measurements": {"summary": "This method failed its comparison with measurements on such contacts. Against published electron barriers of 28 contacts on ZnO and β-Ga₂O₃, it was 0.57 eV off (root mean square), and 0.28 eV too low on average. The difference between two contacts was 0.75 eV off, which is worse than the 0.25 eV of predicting none, as it makes barriers vary with the metal far more than measured ones do. Compounds and interface energies are unchecked. That comparison came before the search was made to favour stoichiometric faces, and a rerun of most of its cases was still worse than predicting none. The calculated gaps of ZnO and β-Ga₂O₃ are only 2.50 and 4.19 eV, against a measured 3.35 (as quoted in Allen's thesis, University of Canterbury, 2008) and 4.88 (as quoted by Mock et al., Physical Review B 96, 245205, 2017), so hole barriers are probably too low. So these values are this method's, and aren't known to be a real contact's.", "properties": {}}, "notes": ["every interface is clean and at 0 K; the search lets the outer 3 to 4 Å of each crystal mix, which for a reactive metal can take up most or all of the contact, as that may be only 11 Å thick", "the search is short and can miss the lowest arrangement, and the barriers have no image lowering or band bending", "the k-mesh is shifted to leave out the zone's centre, so states at a band's very edge aren't sampled; a negative barrier means that the Fermi level lies in the band, and its size is rough", "VASP supplied the band edges' small steps from the k-mesh to the true extrema, and the spin–orbit shift", "in choosing the cells, any more or less O than a stoichiometric face has was priced at whichever end of the semiconductor's range of chemical potentials favours it least"], "caution": "Some of these results are doubtful; see the notes after them.", "electron_barrier_eV": 0.33, "hole_barrier_eV": 4.3, "hse06_band_gap_eV": 4.62, "interface_energy_J_per_m2": -0.56, "interface_energy_with_no_reservoir_J_per_m2": 0.76, "values_are": "means over the cells", "cells_without_a_result": 0, "barrier_standard_error_eV": 0.32, "barrier_standard_error_is": "from the difference between a cell's two interfaces", "chemical_potentials_against_the_elements_eV": {"Ga": -2.59, "O": -1.72, "Zr": -1.12, "Ir": -0.56}, "cells": [{"contact_face": "(111)", "contact_strains_percent": [-4.5, -4.5], "area_angstrom2": 43.0, "formula": "Ga35Ir22O54Zr13", "electron_barrier_eV": 0.36, "hole_barrier_eV": 4.27, "interface_energy_J_per_m2": -0.22, "rough_electron_barriers_at_the_semiconductors_upper_and_lower_faces_from_the_field_in_its_middle_eV": [-0.14, 0.86], "k_mesh": [6, 4, 1], "largest_force_eV_per_angstrom": 0.097, "relaxation_settled": true, "thickest_mixed_layer_angstrom": 0.1, "contact_atoms": 35, "contact_atoms_over_3.6_angstrom_from_the_semiconductors": 20, "structure_from_the_learned_potential": {"lattice_angstrom": [[4.984, 0.0, 0.0], [0.0, 8.633, 0.0], [-2.497, -0.731, 33.465]], "species": ["Zr", "Zr", "Ir", "Ir", "Ir", "Ir", "Ir", "Ir", "Zr", "Zr", "Ga", "Ga", "O", "O", "O", "O", "O", "O", "Ga", "Ga", "Ga", "Ga", "O", "O", "O", "O", "O", "O", "Ga", "Ga", "Ga", "Ga", "O", "O", "O", "O", "O", "O", "Ga", "Ga", "Ga", "Ga", "O", "O", "O", "O", "O", "O", "Ga", "Ga", "Ga", "Ga", "O", "O", "O", "O", "O", "O", "Ga", "Ga", "Ga", "Ga", "O", "O", "O", "O", "O", "O", "Ga", "Ga", "Ga", "Ga", "O", "O", "O", "O", "O", "O", "Ga", "Ga", "Ga", "Ga", "O", "O", "O", "O", "O", "O", "Ga", "Ga", "Ga", "Ga", "O", "O", "O", "O", "O", "O", "Zr", "Ga", "Zr", "Zr", "Ir", "Ir", "Ir", "Ir", "Ir", "Ir", "Zr", "Zr", "Ir", "Ir", "Zr", "Zr", "Ir", "Ir", "Ir", "Ir", "Ir", "Ir", "Zr", "Zr", "Ir", "Ir"], "cartesian_positions_angstrom": [[0.098, 5.461, -13.867], [2.594, 1.144, -13.869], [3.708, 3.199, -12.32], [1.215, 7.516, -12.32], [0.307, 1.283, -12.43], [2.798, 5.6, -12.418], [3.699, 7.954, -11.979], [1.207, 3.634, -11.975], [5.0, 5.7, -10.644], [2.508, 1.383, -10.645], [2.514, 7.192, -9.84], [0.022, 2.876, -9.839], [4.05, 1.407, -9.057], [1.557, 5.724, -9.054], [1.71, 0.111, -9.016], [4.202, 4.428, -9.014], [4.257, 7.03, -8.974], [1.765, 2.713, -8.973], [4.983, 8.618, -8.136], [2.49, 4.301, -8.135], [4.972, 5.754, -7.539], [2.48, 1.438, -7.54], [3.463, 8.624, -6.778], [0.972, 4.308, -6.777], [3.236, 5.62, -6.753], [0.768, 7.315, -6.761], [3.26, 2.999, -6.76], [0.744, 1.303, -6.754], [0.0, 2.875, -5.895], [2.492, 7.191, -5.895], [4.987, 0.0, -5.296], [2.495, 4.317, -5.296], [1.742, 8.506, -4.51], [4.222, 1.566, -4.508], [1.516, 2.872, -4.515], [4.234, 4.19, -4.51], [1.73, 5.883, -4.508], [4.008, 7.189, -4.515], [2.492, 1.439, -3.657], [0.0, 5.755, -3.657], [0.0, 2.878, -3.064], [2.492, 7.194, -3.064], [0.757, 4.445, -2.24], [3.249, 2.75, -2.24], [0.979, 1.439, -2.24], [3.249, 0.128, -2.24], [0.757, 7.066, -2.24], [3.471, 5.755, -2.24], [2.492, 4.316, -1.417], [0.0, 0.0, -1.417], [2.492, 1.439, -0.823], [0.0, 5.755, -0.823], [4.228, 1.311, 0.0], [1.736, 3.006, 0.0], [4.005, 4.316, 0.0], [1.736, 5.627, 0.0], [4.228, 7.322, 0.0], [1.513, 8.633, 0.0], [0.0, 2.878, 0.823], [2.492, 7.194, 0.823], [2.492, 4.316, 1.417], [4.984, 8.633, 1.417], [3.249, 5.884, 2.24], [0.757, 4.188, 2.24], [3.471, 2.878, 2.24], [0.757, 1.567, 2.24], [3.249, 8.505, 2.24], [0.979, 7.194, 2.24], [0.0, 5.755, 3.064], [2.492, 1.439, 3.064], [0.0, 2.878, 3.657], [2.492, 7.194, 3.657], [1.733, 2.744, 4.521], [4.226, 4.437, 4.517], [1.511, 5.763, 4.512], [4.218, 7.072, 4.52], [1.75, 0.13, 4.523], [4.015, 1.445, 4.542], [2.485, 4.316, 5.293], [4.998, 8.634, 5.293], [-0.004, 5.755, 5.882], [2.493, 1.444, 5.902], [0.741, 7.329, 6.745], [3.258, 5.634, 6.747], [0.973, 4.329, 6.753], [0.78, 1.318, 6.806], [3.24, 2.995, 6.806], [3.437, 8.64, 6.827], [2.469, 7.166, 7.569], [0.005, 2.906, 7.587], [4.963, 8.587, 8.119], [2.5, 4.373, 8.121], [1.746, 5.908, 8.959], [4.357, 1.582, 9.024], [4.172, 4.212, 9.043], [1.482, 3.042, 9.063], [4.028, 7.196, 9.07], [1.662, 8.407, 9.058], [2.481, 1.44, 9.781], [0.036, 5.761, 9.883], [2.515, 7.108, 10.746], [4.958, 3.052, 10.788], [1.256, 4.999, 12.048], [3.625, 0.584, 12.066], [1.129, 1.125, 12.345], [2.791, 2.976, 12.495], [0.31, 7.335, 12.527], [3.757, 5.372, 12.426], [2.59, 7.457, 13.969], [0.094, 3.144, 13.996], [2.419, 4.637, 14.538], [4.922, 0.338, 14.554], [0.12, 6.022, 15.188], [2.614, 1.703, 15.195], [3.824, 3.711, 16.54], [1.343, 8.035, 16.535], [2.932, 6.093, 16.78], [0.439, 1.777, 16.798], [1.332, 4.16, 17.027], [3.834, 8.471, 17.034], [0.115, 6.17, 18.389], [2.611, 1.854, 18.392], [4.906, 3.233, 19.021], [2.415, 7.539, 19.014]]}, "structure_relaxed_in_r2scan": {"lattice_angstrom": [[4.984, 0.0, 0.0], [0.0, 8.633, 0.0], [-2.391, -0.574, 33.441]], "species": ["Zr", "Zr", "Ir", "Ir", "Ir", "Ir", "Ir", "Ir", "Zr", "Zr", "Ga", "Ga", "O", "O", "O", "O", "O", "O", "Ga", "Ga", "Ga", "Ga", "O", "O", "O", "O", "O", "O", "Ga", "Ga", "Ga", "Ga", "O", "O", "O", "O", "O", "O", "Ga", "Ga", "Ga", "Ga", "O", "O", "O", "O", "O", "O", "Ga", "Ga", "Ga", "Ga", "O", "O", "O", "O", "O", "O", "Ga", "Ga", "Ga", "Ga", "O", "O", "O", "O", "O", "O", "Ga", "Ga", "Ga", "Ga", "O", "O", "O", "O", "O", "O", "Ga", "Ga", "Ga", "Ga", "O", "O", "O", "O", "O", "O", "Ga", "Ga", "Ga", "Ga", "O", "O", "O", "O", "O", "O", "Zr", "Ga", "Zr", "Zr", "Ir", "Ir", "Ir", "Ir", "Ir", "Ir", "Zr", "Zr", "Ir", "Ir", "Zr", "Zr", "Ir", "Ir", "Ir", "Ir", "Ir", "Ir", "Zr", "Zr", "Ir", "Ir"], "cartesian_positions_angstrom": [[-0.013, 5.391, -13.914], [2.485, 1.076, -13.904], [3.631, 3.126, -12.344], [1.135, 7.441, -12.337], [0.238, 1.219, -12.439], [2.731, 5.538, -12.43], [3.606, 7.902, -11.96], [1.116, 3.58, -11.959], [4.964, 5.707, -10.692], [2.476, 1.395, -10.69], [2.524, 7.208, -9.794], [0.036, 2.894, -9.792], [4.05, 1.429, -9.013], [1.556, 5.745, -9.01], [1.717, 0.117, -8.962], [4.209, 4.433, -8.96], [4.254, 7.042, -8.904], [1.764, 2.725, -8.9], [4.985, 8.631, -8.127], [2.494, 4.316, -8.124], [4.985, 5.761, -7.565], [2.492, 1.444, -7.564], [3.471, 8.644, -6.727], [0.979, 4.328, -6.726], [3.253, 5.621, -6.706], [0.766, 7.316, -6.706], [3.258, 2.999, -6.705], [0.76, 1.304, -6.707], [0.007, 2.879, -5.9], [2.499, 7.196, -5.901], [4.992, 0.003, -5.302], [2.5, 4.319, -5.302], [1.74, 8.504, -4.471], [4.231, 1.565, -4.469], [1.515, 2.882, -4.476], [4.232, 4.188, -4.47], [1.739, 5.882, -4.469], [4.008, 7.198, -4.477], [2.492, 1.439, -3.657], [0.0, 5.755, -3.657], [0.0, 2.878, -3.064], [2.492, 7.194, -3.064], [0.757, 4.445, -2.24], [3.249, 2.75, -2.24], [0.979, 1.439, -2.24], [3.249, 0.128, -2.24], [0.757, 7.066, -2.24], [3.471, 5.755, -2.24], [2.492, 4.316, -1.417], [0.0, 0.0, -1.417], [2.492, 1.439, -0.823], [0.0, 5.755, -0.823], [4.228, 1.311, 0.0], [1.736, 3.006, 0.0], [4.005, 4.316, 0.0], [1.736, 5.627, 0.0], [4.228, 7.322, 0.0], [1.513, 8.633, 0.0], [0.0, 2.878, 0.823], [2.492, 7.194, 0.823], [2.492, 4.316, 1.417], [4.984, 8.633, 1.417], [3.249, 5.884, 2.24], [0.757, 4.188, 2.24], [3.471, 2.878, 2.24], [0.757, 1.567, 2.24], [3.249, 8.505, 2.24], [0.979, 7.194, 2.24], [0.0, 5.755, 3.064], [2.492, 1.439, 3.064], [0.0, 2.878, 3.657], [2.492, 7.194, 3.657], [1.739, 2.743, 4.482], [4.222, 4.44, 4.477], [1.511, 5.753, 4.477], [4.226, 7.072, 4.484], [1.744, 0.13, 4.488], [4.012, 1.434, 4.5], [2.489, 4.31, 5.299], [4.996, 8.632, 5.306], [0.002, 5.748, 5.89], [2.494, 1.436, 5.902], [0.753, 7.326, 6.706], [3.254, 5.626, 6.699], [0.973, 4.308, 6.706], [0.772, 1.314, 6.758], [3.252, 2.988, 6.75], [3.447, 8.62, 6.774], [2.48, 7.153, 7.586], [0.005, 2.896, 7.612], [4.964, 8.571, 8.116], [2.496, 4.358, 8.11], [1.74, 5.893, 8.899], [4.348, 1.548, 8.992], [4.172, 4.184, 8.988], [1.485, 3.028, 9.018], [4.034, 7.165, 9.022], [1.67, 8.397, 9.012], [2.459, 1.42, 9.782], [0.049, 5.718, 9.856], [2.526, 7.073, 10.779], [4.899, 3.029, 10.845], [1.206, 5.016, 12.025], [3.605, 0.595, 12.062], [1.106, 1.138, 12.33], [2.757, 3.002, 12.508], [0.278, 7.336, 12.558], [3.717, 5.396, 12.413], [2.556, 7.488, 13.981], [0.081, 3.148, 14.032], [2.396, 4.679, 14.509], [4.92, 0.387, 14.537], [0.092, 6.083, 15.166], [2.594, 1.741, 15.15], [3.788, 3.761, 16.535], [1.333, 8.1, 16.534], [2.908, 6.149, 16.757], [0.417, 1.839, 16.783], [1.3, 4.222, 17.0], [3.823, 8.524, 17.01], [0.1, 6.224, 18.384], [2.599, 1.893, 18.381], [4.899, 3.299, 19.021], [2.414, 7.6, 19.018]]}}, {"contact_face": "(111)", "contact_strains_percent": [-4.5, -4.5], "area_angstrom2": 43.0, "formula": "Ga35Ir24O56Zr15", "electron_barrier_eV": 0.3, "hole_barrier_eV": 4.33, "interface_energy_J_per_m2": -0.91, "rough_electron_barriers_at_the_semiconductors_upper_and_lower_faces_from_the_field_in_its_middle_eV": [-0.09, 0.68], "k_mesh": [6, 4, 1], "largest_force_eV_per_angstrom": 0.076, "relaxation_settled": true, "thickest_mixed_layer_angstrom": 0.5, "contact_atoms": 39, "contact_atoms_over_3.6_angstrom_from_the_semiconductors": 23, "structure_from_the_learned_potential": {"lattice_angstrom": [[4.984, 0.0, 0.0], [0.0, 8.633, 0.0], [2.402, 1.21, 35.575]], "species": ["Ir", "Ir", "Ir", "Ir", "Ir", "Ir", "Zr", "Zr", "Ir", "Ir", "O", "O", "Zr", "Zr", "Ga", "Ga", "O", "O", "O", "O", "O", "O", "Ga", "Ga", "Ga", "Ga", "O", "O", "O", "O", "O", "O", "Ga", "Ga", "Ga", "Ga", "O", "O", "O", "O", "O", "O", "Ga", "Ga", "Ga", "Ga", "O", "O", "O", "O", "O", "O", "Ga", "Ga", "Ga", "Ga", "O", "O", "O", "O", "O", "O", "Ga", "Ga", "Ga", "Ga", "O", "O", "O", "O", "O", "O", "Ga", "Ga", "Ga", "Ga", "O", "O", "O", "O", "O", "O", "Ga", "Ga", "Ga", "Ga", "O", "O", "O", "O", "O", "O", "Ga", "Ga", "Ga", "Ga", "O", "O", "O", "O", "O", "O", "Zr", "Ga", "Zr", "Zr", "Ir", "Ir", "Ir", "Ir", "Ir", "Ir", "Zr", "Zr", "Ir", "Ir", "Zr", "Zr", "Ir", "Ir", "Ir", "Ir", "Ir", "Ir", "Zr", "Zr", "Ir", "Ir", "Zr", "Zr"], "cartesian_positions_angstrom": [[2.737, 8.458, -14.644], [3.748, 2.18, -14.571], [0.255, 4.153, -14.565], [1.282, 6.491, -14.366], [1.299, 1.867, -14.064], [3.821, 6.191, -13.95], [4.846, -0.001, -12.789], [2.4, 4.222, -12.752], [2.506, 7.323, -12.032], [4.654, 2.716, -12.084], [1.006, 4.316, -11.312], [0.677, 7.858, -11.114], [2.504, 1.388, -10.786], [4.942, 5.963, -10.778], [4.914, 2.863, -9.696], [2.544, 7.227, -9.605], [1.751, 2.764, -9.13], [4.172, 4.514, -9.103], [3.96, 1.347, -9.021], [1.499, 5.787, -8.993], [1.732, 0.176, -8.949], [4.282, 7.072, -8.916], [2.474, 4.322, -8.18], [0.017, 0.01, -8.081], [2.499, 1.428, -7.572], [4.984, 5.762, -7.562], [3.261, 3.008, -6.824], [0.965, 4.294, -6.812], [0.756, 1.342, -6.774], [3.238, 5.625, -6.766], [0.769, 7.326, -6.726], [3.474, -0.004, -6.728], [-0.005, 2.883, -5.897], [2.495, 7.189, -5.881], [4.982, -0.004, -5.277], [2.494, 4.319, -5.323], [1.737, 8.51, -4.498], [4.226, 1.576, -4.51], [1.523, 2.876, -4.526], [4.233, 4.189, -4.526], [1.728, 5.877, -4.514], [4.001, 7.186, -4.498], [2.492, 1.439, -3.657], [0.0, 5.755, -3.657], [0.0, 2.878, -3.064], [2.492, 7.194, -3.064], [0.757, 4.445, -2.24], [3.249, 2.75, -2.24], [0.979, 1.439, -2.24], [3.249, 0.128, -2.24], [0.757, 7.066, -2.24], [3.471, 5.755, -2.24], [2.492, 4.316, -1.417], [0.0, 0.0, -1.417], [2.492, 1.439, -0.823], [0.0, 5.755, -0.823], [4.228, 1.311, 0.0], [1.736, 3.006, 0.0], [4.005, 4.316, 0.0], [1.736, 5.627, 0.0], [4.228, 7.322, 0.0], [1.513, 8.633, 0.0], [0.0, 2.878, 0.823], [2.492, 7.194, 0.823], [2.492, 4.316, 1.417], [4.984, 8.633, 1.417], [3.249, 5.884, 2.24], [0.757, 4.188, 2.24], [3.471, 2.878, 2.24], [0.757, 1.567, 2.24], [3.249, 8.505, 2.24], [0.979, 7.194, 2.24], [0.0, 5.755, 3.064], [2.492, 1.439, 3.064], [0.0, 2.878, 3.657], [2.492, 7.194, 3.657], [1.731, 2.741, 4.516], [4.227, 4.44, 4.523], [1.512, 5.763, 4.512], [4.219, 7.068, 4.526], [1.747, 0.124, 4.526], [4.014, 1.443, 4.528], [2.484, 4.314, 5.29], [4.992, 8.634, 5.294], [-0.001, 5.753, 5.892], [2.497, 1.44, 5.894], [0.995, 4.322, 6.745], [0.756, 7.308, 6.767], [3.252, 5.64, 6.771], [3.25, 2.986, 6.78], [0.781, 1.315, 6.796], [3.459, 0.017, 6.806], [0.011, 2.901, 7.564], [2.488, 7.183, 7.591], [4.986, 8.594, 8.115], [2.51, 4.354, 8.119], [4.235, 4.181, 8.954], [3.982, 7.222, 9.031], [1.68, 8.382, 9.04], [1.551, 2.975, 9.044], [1.703, 5.818, 9.073], [4.394, 1.558, 9.067], [2.535, 1.403, 9.852], [4.923, 5.786, 9.869], [0.082, 3.049, 10.737], [2.459, 7.021, 10.765], [3.79, 5.104, 12.066], [1.008, 0.921, 12.145], [2.802, 2.801, 12.244], [0.308, 7.165, 12.351], [3.558, 0.338, 12.376], [1.339, 4.801, 12.615], [4.956, 2.78, 13.95], [2.486, 7.073, 14.013], [2.286, 1.319, 14.461], [4.761, 5.664, 14.548], [4.993, 8.539, 15.178], [2.48, 4.226, 15.187], [3.727, 2.205, 16.455], [1.212, 6.534, 16.55], [2.792, 8.484, 16.724], [0.287, 4.172, 16.747], [1.232, 1.811, 16.99], [3.706, 6.12, 17.063], [4.972, 8.42, 18.375], [2.459, 4.099, 18.408], [4.732, 2.713, 18.934], [2.276, 7.086, 19.027], [2.466, 1.214, 19.548], [4.948, 5.555, 19.588]]}, "structure_relaxed_in_r2scan": {"lattice_angstrom": [[4.984, 0.0, 0.0], [0.0, 8.633, 0.0], [2.412, 1.374, 35.556]], "species": ["Ir", "Ir", "Ir", "Ir", "Ir", "Ir", "Zr", "Zr", "Ir", "Ir", "O", "O", "Zr", "Zr", "Ga", "Ga", "O", "O", "O", "O", "O", "O", "Ga", "Ga", "Ga", "Ga", "O", "O", "O", "O", "O", "O", "Ga", "Ga", "Ga", "Ga", "O", "O", "O", "O", "O", "O", "Ga", "Ga", "Ga", "Ga", "O", "O", "O", "O", "O", "O", "Ga", "Ga", "Ga", "Ga", "O", "O", "O", "O", "O", "O", "Ga", "Ga", "Ga", "Ga", "O", "O", "O", "O", "O", "O", "Ga", "Ga", "Ga", "Ga", "O", "O", "O", "O", "O", "O", "Ga", "Ga", "Ga", "Ga", "O", "O", "O", "O", "O", "O", "Ga", "Ga", "Ga", "Ga", "O", "O", "O", "O", "O", "O", "Zr", "Ga", "Zr", "Zr", "Ir", "Ir", "Ir", "Ir", "Ir", "Ir", "Zr", "Zr", "Ir", "Ir", "Zr", "Zr", "Ir", "Ir", "Ir", "Ir", "Ir", "Ir", "Zr", "Zr", "Ir", "Ir", "Zr", "Zr"], "cartesian_positions_angstrom": [[2.63, 8.322, -14.647], [3.958, 1.847, -14.687], [0.076, 4.024, -14.466], [1.538, 6.14, -14.436], [1.491, 1.896, -14.04], [4.065, 6.257, -13.857], [4.972, -0.09, -12.722], [2.413, 4.163, -12.742], [2.562, 7.35, -12.057], [4.691, 2.531, -12.086], [1.254, 4.451, -11.189], [0.668, 7.668, -11.028], [2.551, 1.386, -10.867], [4.907, 5.839, -10.704], [4.955, 2.821, -9.726], [2.522, 7.244, -9.612], [1.761, 2.754, -9.05], [4.191, 4.475, -9.049], [3.973, 1.355, -8.972], [1.501, 5.802, -8.928], [1.717, 0.172, -8.936], [4.242, 7.05, -8.858], [2.47, 4.32, -8.176], [0.01, 0.001, -8.085], [2.492, 1.439, -7.607], [4.983, 5.763, -7.542], [3.251, 3.008, -6.765], [0.961, 4.304, -6.752], [0.762, 1.328, -6.726], [3.243, 5.617, -6.715], [0.762, 7.325, -6.681], [3.467, 0.01, -6.692], [-0.01, 2.876, -5.9], [2.499, 7.196, -5.886], [4.985, 0.002, -5.291], [2.493, 4.315, -5.326], [1.731, 8.505, -4.46], [4.228, 1.572, -4.475], [1.519, 2.879, -4.49], [4.226, 4.186, -4.483], [1.735, 5.876, -4.479], [4.003, 7.194, -4.468], [2.492, 1.439, -3.657], [0.0, 5.755, -3.657], [0.0, 2.878, -3.064], [2.492, 7.194, -3.064], [0.757, 4.445, -2.24], [3.249, 2.75, -2.24], [0.979, 1.439, -2.24], [3.249, 0.128, -2.24], [0.757, 7.066, -2.24], [3.471, 5.755, -2.24], [2.492, 4.316, -1.417], [0.0, 0.0, -1.417], [2.492, 1.439, -0.823], [0.0, 5.755, -0.823], [4.228, 1.311, 0.0], [1.736, 3.006, 0.0], [4.005, 4.316, 0.0], [1.736, 5.627, 0.0], [4.228, 7.322, 0.0], [1.513, 8.633, 0.0], [0.0, 2.878, 0.823], [2.492, 7.194, 0.823], [2.492, 4.316, 1.417], [4.984, 8.633, 1.417], [3.249, 5.884, 2.24], [0.757, 4.188, 2.24], [3.471, 2.878, 2.24], [0.757, 1.567, 2.24], [3.249, 8.505, 2.24], [0.979, 7.194, 2.24], [0.0, 5.755, 3.064], [2.492, 1.439, 3.064], [0.0, 2.878, 3.657], [2.492, 7.194, 3.657], [1.735, 2.744, 4.478], [4.222, 4.445, 4.484], [1.511, 5.758, 4.48], [4.226, 7.07, 4.491], [1.737, 0.126, 4.489], [4.012, 1.436, 4.486], [2.485, 4.312, 5.294], [4.987, 8.635, 5.302], [-0.003, 5.754, 5.898], [2.496, 1.438, 5.892], [0.989, 4.313, 6.704], [0.766, 7.318, 6.726], [3.238, 5.64, 6.723], [3.255, 2.99, 6.721], [0.77, 1.318, 6.744], [3.463, 0.008, 6.748], [0.008, 2.896, 7.572], [2.488, 7.188, 7.601], [4.996, 8.606, 8.109], [2.501, 4.344, 8.106], [4.231, 4.18, 8.894], [3.974, 7.222, 8.953], [1.686, 8.418, 9.017], [1.554, 2.948, 9.001], [1.681, 5.827, 9.007], [4.383, 1.565, 9.016], [2.58, 1.41, 9.916], [4.877, 5.798, 9.813], [0.146, 3.105, 10.76], [2.4, 7.005, 10.781], [3.834, 5.095, 12.006], [0.951, 0.964, 12.185], [2.818, 2.824, 12.27], [0.294, 7.181, 12.343], [3.509, 0.308, 12.307], [1.379, 4.827, 12.636], [4.98, 2.78, 13.999], [2.483, 7.081, 14.044], [2.317, 1.298, 14.437], [4.747, 5.686, 14.514], [4.985, 8.513, 15.175], [2.49, 4.185, 15.165], [3.731, 2.156, 16.458], [1.229, 6.478, 16.533], [2.775, 8.436, 16.718], [0.282, 4.124, 16.662], [1.232, 1.774, 16.973], [3.726, 6.088, 17.06], [4.983, 8.343, 18.387], [2.447, 4.032, 18.389], [4.734, 2.693, 18.907], [2.277, 7.007, 19.04], [2.488, 1.123, 19.511], [4.927, 5.459, 19.564]]}}], "notes_on_the_results": {"notes": ["in cell 2 one or more of the contact's atoms have at least four O neighbours, as in their oxide, which the mixed layer's thickness can miss; the barrier is that of this reacted interface", "in cell 2 the two interfaces together hold much more O than the semiconductor's formula gives, as the search could add and remove atoms; a real contact with less O to draw on could have another barrier", "at electron barriers under 0.27 eV the Fermi level is inside r²SCAN's own conduction band, whose electrons may hold the barrier up", "a negative interface energy may mean that the two crystals gain by reacting, or may come from where a free chemical potential was put in its range. The barrier is that of the arrangements found, and another search could give a different one", "the search could add or remove atoms at the chemical potentials given, as if from a reservoir, and the interface energy includes what that gained; had the two crystals been their only source, with pure elements left over, the same cells would give 0.76 J/m², or less if those elements reacted in turn"]}, "run_times": ["structure search with the learned potential PET-MAD, 2 runs (124 to 130 atoms): 588 to 632 s each on 16 vCPUs (AMD EPYC).", "r²SCAN relaxation in our DFT code, 2 runs (124 to 130 atoms): 314 to 930 s each on 16 vCPUs (Intel Xeon).", "r²SCAN single point in our DFT code (124 atoms): 1,085 s on 16 vCPUs (Intel Xeon).", "r²SCAN single point in our DFT code (130 atoms): 294 s on 16 vCPUs (Intel Xeon)."]}